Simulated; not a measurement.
{"formula": "C4H6AgN3", "space_group": "I-42d", "property": "effective masses", "method": {"name": "r²SCAN+rVV10 without spin–orbit coupling or phonons, as the bare bands' conductivity masses, averaged over each edge's carriers at 300 K", "program": "The DFT code and BoltzTraP2 26.3.1"}, "notes": ["A carrier's mass is the harmonic mean over directions.", "The distance to the next band is the least at one k-point, among the states within 0.1 eV of the edge.", "Spin–orbit coupling splits a degenerate valence top, and can make the holes' density-of-states mass lighter.", "Coordinates of k are in the reciprocal axes of the conventional cell.", "The remaining notes are on the crystal's structure and ground state.", "The gap in r²SCAN+rVV10 is typically 20 to 30% too narrow, by our tests."], "caution": "Some of these results are doubtful; see the notes after them.", "structure": {"cell": {"a": 14.864, "c": 4.901}, "sites": [["Ag", "8d", 0.1836, 0.25, 0.125], ["C", "16e", 0.0027, 0.639, 0.5018], ["C", "16e", 0.0325, 0.7025, 0.2869], ["N", "8d", 0.0233, 0.25, 0.125], ["N", "16e", 0.1183, 0.7194, 0.2301], ["H", "16e", 0.0483, 0.17, 0.6186], ["H", "16e", 0.0278, 0.0789, 0.8372], ["H", "16e", 0.0597, 0.619, 0.6281]], "relaxed_in": "r²SCAN+rVV10", "starting_structure": "a measured one from the Crystallography Open Database"}, "values": {"electron_mass_mₑ": 3.8, "electron_masses_by_direction_mₑ": {"in the ab plane": 7.7, "along c": 1.9}, "electron_density_of_states_mass_mₑ": 6.3, "effective_density_of_conduction_states_at_300_K_per_cm3": 3.9e+20, "conduction_bottom_at": "zone-boundary point k = (0.5, 0, 0.5)", "distance_to_the_next_conduction_band_eV": 0.0, "hole_mass_mₑ": 5.4, "hole_masses_by_direction_mₑ": {"in the ab plane": 16, "along c": 2.3}, "hole_density_of_states_mass_mₑ": 8.4, "effective_density_of_valence_states_at_300_K_per_cm3": 6.1e+20, "valence_top_at": "Γ", "distance_to_the_next_valence_band_eV": 0.0}, "ground_state": {"method": "r²SCAN+rVV10", "program": "dft", "energy_above_hull_meV_per_atom": 179, "magnetic_order": "none"}, "notes_on_the_results": {"notes": ["Two bands meet at the valence top.", "The remaining notes are on the crystal's structure and ground state.", "Its volume ends 7% smaller than in the measured structure from which it began.", "Learned potentials relaxed some other structures of this formula and put them higher, and DFT didn't calculate them, so one may still be lower."], "on_the_method": {"known_error": "We have no test on bands as narrow as its electrons' and holes', whose masses depend strongly on the functional, and whose real carriers often hop as small polarons."}}, "run_times": {"this_property": ["r²SCAN+rVV10 single point with band energies, 7 runs (56 atoms, 24 k-points): from 10 s (bands at 1 k-point) to 96 s (bands at 320 k-points) on 16 vCPUs (AMD EPYC), summing to 6.2 min.", "BoltzTraP2, band interpolation and Boltzmann transport (56 atoms, 5 bands, 301 irreducible k-points): 7 s on 4 vCPUs (Intel Xeon).", "Together these used 1.7 vCPU-hours."]}}